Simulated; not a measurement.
{"material": "amorphous Be₀.₆Ta₀.₄O₁.₆ on 4H-SiC", "family": "amorphous insulators on GaN and silicon carbide", "design": {"channel": "4H-SiC", "host": "Be", "guest": "Ta", "share": 0.4, "nitrogen": 0}, "what": "one cell of amorphous Be₀.₆Ta₀.₄O₁.₆", "formula": "Be27Ta18O72", "method": "Quenched from the melt with the learned potential PET-MAD, which also gave the vibrations, and relaxed with its cell in r²SCAN (our DFT code). The gap with vibrations is from one snapshot, so its difference from the gap at rest is noisy. A gap is at Γ. It passes over one filled level for every 20 anions, and up to as many empty ones that are spread over fewer than ten atoms. The optical permittivity is from r²SCAN in VASP.", "check_against_measurements": {"summary": "Barriers for holes were compared with 18 photoemission values from three groups, mostly of simple oxides on GaN. A change of insulator within one group's values was 0.63 eV off, against 1.03 eV for predicting no change, but among the metal oxides alone it was hardly better than predicting no change. Barriers for electrons failed the same check (1.6 eV off, no better than no change), and oxynitrides, the interface's own dipole and the other properties are unchecked.", "properties": {"barrier for holes": {"bar": "missed, with an error in a change of 0.63 eV, where 0.5 was allowed and predicting no change gives 1.03", "least_change_taken_as_resolved": "0.65 eV"}}, "failed": {"barrier for electrons": "an error in a change of 1.63 eV, against a bar of 0.50 and 1.60 for predicting no change"}}, "known_limit": "Against 12 measured cases on GaN and SiC, ten of this method's conduction edges were within about 0.8 eV, as often high as low. MgO's was about 3 eV too low, and that of an oxide of Al and Ti 1.5 eV too high. So a change in the barrier for electrons between insulators was no better than predicting none.", "caveats": ["By our own rule, a cell is partly crystallised if its cations' strongest Bragg peak is over half a perfect crystal's. Glassy ones have 0.15 to 0.4 of it, and some lie between.", "The hybrid's gaps of these glasses can miss those of real films by about 2 eV either way. Silica's is 9.9 eV against a measured 8.9 (Afanas'ev and Stesmans, 2000), and MgO's barriers on GaN are 2.3 eV for holes and 0.1 for electrons, against a measured 1.2 and 2.8 (Supardan and colleagues, 2019)."], "quench_ps": 15.3, "partly_crystallised": false, "density_g_cm3": 5.128, "optical_permittivity_zz": 3.244, "gap_ev": {"r2scan": 4.123, "hse06": 5.252, "dielectric_dependent_pbe0": 6.584, "dielectric_dependent_pbe0_with_vibrations": 6.254}, "cations": {"Be": {"anions_around": 3.519, "median_bond_angstrom": 1.593}, "Ta": {"anions_around": 5.333, "median_bond_angstrom": 1.94}}, "largest_force_left_ev_angstrom": 0.044, "structure_from_learned_potential": {"lattice_angstrom": [[11.4, 0.0, 0.0], [0.0, 11.4, 0.0], [0.0, 0.0, 11.4]], "sites_fractional": [["O", 0.4897, 0.0417, 0.4088], ["O", 0.2981, 0.7307, 0.924], ["O", 0.6765, 0.8275, 0.0387], ["O", 0.5699, 0.3639, 0.0286], ["Be", 0.3604, 0.0497, 0.4815], ["Be", 0.5319, 0.925, 0.3433], ["Be", 0.9681, 0.9538, 0.5989], ["Be", 0.6511, 0.5836, 0.2587], ["O", 0.3079, 0.6642, 0.205], ["O", 0.7295, 0.8273, 0.6498], ["O", 0.9495, 0.2379, 0.0771], ["Be", 0.3225, 0.3954, 0.0923], ["Ta", 0.58, 0.1569, 0.4868], ["O", 0.7854, 0.5336, 0.2103], ["Be", 0.0466, 0.5342, 0.5956], ["Ta", 0.8189, 0.0031, 0.3335], ["Be", 0.5826, 0.3334, 0.7145], ["O", 0.0752, 0.2123, 0.4888], ["O", 0.952, 0.822, 0.5641], ["Be", 0.2462, 0.3598, 0.8691], ["O", 0.5698, 0.3004, 0.5852], ["Be", 0.9963, 0.1954, 0.1944], ["O", 0.3645, 0.7033, 0.588], ["Be", 0.4499, 0.8754, 0.7269], ["O", 0.3299, 0.5329, 0.3744], ["O", 0.3833, 0.4737, 0.6419], ["Be", 0.4281, 0.5864, 0.5838], ["Ta", 0.3326, 0.8239, 0.2396], ["O", 0.1238, 0.4195, 0.3818], ["O", 0.5241, 0.5539, 0.4978], ["O", 0.6287, 0.4264, 0.7976], ["O", 0.3813, 0.518, 0.0397], ["O", 0.0451, 0.6176, 0.2436], ["Be", 0.4141, 0.8229, 0.5259], ["O", 0.3356, 0.3306, 0.462], ["O", 0.9013, 0.1448, 0.2792], ["O", 0.734, 0.544, 0.6193], ["O", 0.6695, 0.0547, 0.592], ["O", 0.677, 0.9078, 0.373], ["Be", 0.4871, 0.0037, 0.0949], ["Ta", 0.1882, 0.5308, 0.2805], ["Ta", 0.8253, 0.8958, 0.0849], ["O", 0.4135, 0.141, 0.5806], ["Ta", 0.9199, 0.5917, 0.1387], ["O", 0.5316, 0.8207, 0.8215], ["O", 0.1713, 0.5655, 0.6389], ["O", 0.7159, 0.3088, 0.2173], ["O", 0.204, 0.4398, 0.1544], ["Ta", 0.5804, 0.717, 0.9303], ["O", 0.5178, 0.5367, 0.2304], ["Ta", 0.3724, 0.3, 0.6277], ["Be", 0.8121, 0.0763, 0.6033], ["Ta", 0.5532, 0.2762, 0.1751], ["O", 0.2745, 0.1117, 0.3959], ["O", 0.9845, 0.4169, 0.619], ["O", 0.7125, 0.145, 0.3813], ["O", 0.3431, 0.321, 0.9681], ["O", 0.8808, 0.6458, 0.7483], ["Ta", 0.1939, 0.247, 0.3775], ["Be", 0.0335, 0.731, 0.51], ["O", 0.8539, 0.349, 0.3791], ["Ta", 0.9394, 0.3043, 0.5164], ["O", 0.7144, 0.6202, 0.9029], ["Be", 0.7954, 0.2343, 0.3054], ["O", 0.892, 0.732, 0.0668], ["O", 0.1247, 0.3556, 0.9238], ["O", 0.9001, 0.8858, 0.2444], ["O", 0.6536, 0.7207, 0.2486], ["Ta", 0.8278, 0.7098, 0.6001], ["O", 0.2915, 0.4937, 0.8426], ["O", 0.4676, 0.2963, 0.7792], ["O", 0.5068, 0.8848, 0.6064], ["Be", 0.7596, 0.42, 0.2981], ["Be", 0.4287, 0.6014, 0.1389], ["O", 0.9916, 0.1776, 0.846], ["O", 0.6627, 0.4847, 0.3714], ["Be", 0.6356, 0.9182, 0.6129], ["O", 0.438, 0.8232, 0.3846], ["O", 0.2422, 0.3141, 0.7224], ["O", 0.5268, 0.1276, 0.1313], ["O", 0.2688, 0.8913, 0.1045], ["O", 0.5371, 0.2846, 0.3582], ["Be", 0.3334, 0.5982, 0.9247], ["Be", 0.6878, 0.7713, 0.3654], ["Ta", 0.0035, 0.0201, 0.8255], ["Be", 0.5855, 0.7937, 0.155], ["Be", 0.2619, 0.4922, 0.7095], ["Be", 0.2331, 0.9473, 0.6623], ["O", 0.4011, 0.3447, 0.2033], ["O", 0.323, 0.9174, 0.7608], ["O", 0.4872, 0.5891, 0.8742], ["Ta", 0.2935, 0.8925, 0.9356], ["Be", 0.665, 0.5609, 0.4902], ["O", 0.4996, 0.7096, 0.0793], ["O", 0.4991, 0.9061, 0.1974], ["Be", 0.2134, 0.8625, 0.4543], ["O", 0.7482, 0.0151, 0.161], ["O", 0.9044, 0.9605, 0.9547], ["O", 0.9683, 0.6166, 0.5215], ["O", 0.4308, 0.9725, 0.9772], ["O", 0.0964, 0.9754, 0.6762], ["Be", 0.2341, 0.6705, 0.5803], ["Ta", 0.7741, 0.5195, 0.7828], ["O", 0.7295, 0.6866, 0.4603], ["O", 0.143, 0.9676, 0.906], ["O", 0.2079, 0.8745, 0.3233], ["Ta", 0.4711, 0.4172, 0.9087], ["O", 0.8632, 0.3935, 0.8334], ["O", 0.8864, 0.0065, 0.7044], ["Ta", 0.4743, 0.4496, 0.3709], ["Ta", 0.9748, 0.3236, 0.9442], ["O", 0.8394, 0.2134, 0.5995], ["O", 0.1619, 0.7481, 0.4987], ["O", 0.9531, 0.4809, 0.029], ["O", 0.8868, 0.0127, 0.4865], ["O", 0.1209, 0.2157, 0.238], ["O", 0.293, 0.9333, 0.5367]]}, "structure_after_r2scan": {"lattice_angstrom": [[11.455, 0.024, -0.251], [0.024, 11.565, 0.014], [-0.251, 0.014, 11.378]], "sites_fractional": [["O", 0.4862, 0.0398, 0.4073], ["O", 0.2957, 0.7274, 0.9186], ["O", 0.6755, 0.8292, 0.0382], ["O", 0.5739, 0.3584, 0.0215], ["Be", 0.3527, 0.0512, 0.4782], ["Be", 0.5352, 0.9259, 0.3447], ["Be", 0.9639, 0.9597, 0.6068], ["Be", 0.6682, 0.5899, 0.2545], ["O", 0.3205, 0.6544, 0.2073], ["O", 0.7258, 0.828, 0.6587], ["O", 0.9349, 0.2571, 0.0752], ["Be", 0.33, 0.4001, 0.0829], ["Ta", 0.575, 0.1552, 0.4883], ["O", 0.7965, 0.5327, 0.21], ["Be", 0.0499, 0.5337, 0.5945], ["Ta", 0.8156, 0.0075, 0.3353], ["Be", 0.5802, 0.3338, 0.7166], ["O", 0.0612, 0.2024, 0.4891], ["O", 0.9457, 0.828, 0.577], ["Be", 0.2456, 0.3621, 0.8658], ["O", 0.5654, 0.295, 0.5889], ["Be", 0.9785, 0.2017, 0.1906], ["O", 0.3708, 0.6916, 0.5744], ["Be", 0.4424, 0.8758, 0.7258], ["O", 0.3426, 0.5069, 0.3697], ["O", 0.3879, 0.4653, 0.6358], ["Be", 0.4294, 0.5725, 0.5712], ["Ta", 0.3409, 0.8129, 0.2408], ["O", 0.1249, 0.4123, 0.3637], ["O", 0.532, 0.5507, 0.494], ["O", 0.6247, 0.4338, 0.7934], ["O", 0.3861, 0.5206, 0.0347], ["O", 0.0581, 0.6114, 0.2321], ["Be", 0.4391, 0.7979, 0.5208], ["O", 0.2995, 0.3132, 0.4768], ["O", 0.8894, 0.1485, 0.2763], ["O", 0.7356, 0.549, 0.6225], ["O", 0.6662, 0.0518, 0.5935], ["O", 0.6784, 0.9104, 0.3747], ["Be", 0.4837, 0.0022, 0.0978], ["Ta", 0.1978, 0.5187, 0.2715], ["Ta", 0.824, 0.8983, 0.0881], ["O", 0.4163, 0.1392, 0.5764], ["Ta", 0.9243, 0.5935, 0.133], ["O", 0.526, 0.8221, 0.823], ["O", 0.1786, 0.5621, 0.6304], ["O", 0.7121, 0.3135, 0.2216], ["O", 0.2118, 0.4332, 0.1435], ["Ta", 0.5798, 0.7179, 0.9302], ["O", 0.5351, 0.5432, 0.2201], ["Ta", 0.3686, 0.2944, 0.6266], ["Be", 0.8067, 0.0783, 0.6086], ["Ta", 0.5556, 0.2741, 0.1667], ["O", 0.2692, 0.1093, 0.3812], ["O", 0.9913, 0.4159, 0.6145], ["O", 0.7057, 0.1453, 0.3814], ["O", 0.3456, 0.325, 0.9642], ["O", 0.8774, 0.6489, 0.7604], ["Ta", 0.1752, 0.2353, 0.3778], ["Be", 0.0319, 0.7393, 0.5319], ["O", 0.8526, 0.3448, 0.3848], ["Ta", 0.9338, 0.2979, 0.5255], ["O", 0.7125, 0.6199, 0.9081], ["Be", 0.787, 0.234, 0.3114], ["O", 0.8906, 0.7374, 0.0742], ["O", 0.1239, 0.3606, 0.9178], ["O", 0.8998, 0.8938, 0.2509], ["O", 0.6651, 0.7248, 0.2468], ["Ta", 0.8269, 0.7151, 0.6111], ["O", 0.2966, 0.4935, 0.836], ["O", 0.4716, 0.2945, 0.7835], ["O", 0.5036, 0.8804, 0.6081], ["Be", 0.7678, 0.4229, 0.2987], ["Be", 0.4356, 0.6036, 0.1325], ["O", 0.9919, 0.1781, 0.8556], ["O", 0.6778, 0.4937, 0.3716], ["Be", 0.6323, 0.9184, 0.6194], ["O", 0.4552, 0.816, 0.386], ["O", 0.2447, 0.3149, 0.724], ["O", 0.5218, 0.1262, 0.1315], ["O", 0.2703, 0.8764, 0.1052], ["O", 0.5355, 0.2904, 0.3612], ["Be", 0.3372, 0.599, 0.9175], ["Be", 0.6915, 0.7764, 0.3667], ["Ta", 0.9995, 0.0228, 0.8332], ["Be", 0.5892, 0.7968, 0.1532], ["Be", 0.268, 0.4857, 0.7013], ["Be", 0.2228, 0.9541, 0.6623], ["O", 0.4167, 0.3555, 0.1944], ["O", 0.3166, 0.914, 0.7596], ["O", 0.4868, 0.5916, 0.8719], ["Ta", 0.29, 0.8872, 0.9346], ["Be", 0.6708, 0.5675, 0.4919], ["O", 0.5012, 0.7131, 0.0776], ["O", 0.5006, 0.9046, 0.199], ["Be", 0.2124, 0.8655, 0.4616], ["O", 0.7415, 0.013, 0.1612], ["O", 0.9024, 0.9652, 0.9624], ["O", 0.9684, 0.6252, 0.5362], ["O", 0.4237, 0.9701, 0.98], ["O", 0.0888, 0.984, 0.6834], ["Be", 0.2378, 0.6719, 0.5821], ["Ta", 0.7709, 0.5228, 0.7867], ["O", 0.7279, 0.6934, 0.4663], ["O", 0.1404, 0.9626, 0.9108], ["O", 0.2209, 0.8505, 0.3301], ["Ta", 0.4722, 0.4195, 0.9021], ["O", 0.8598, 0.392, 0.825], ["O", 0.8801, 0.0088, 0.7109], ["Ta", 0.4969, 0.4552, 0.3549], ["Ta", 0.9747, 0.3306, 0.9401], ["O", 0.832, 0.2144, 0.609], ["O", 0.1583, 0.7628, 0.5237], ["O", 0.9522, 0.4914, 0.016], ["O", 0.8838, 0.019, 0.4917], ["O", 0.105, 0.2125, 0.2314], ["O", 0.2746, 0.9544, 0.5377]]}, "run_times": ["r²SCAN and HSE06 on the channel's crystal in our DFT code (8 atoms): 8 s on 16 vCPUs (Intel Xeon).", "melt, quench and vibrations of the glass with PET-MAD, 6 runs (117 atoms): 2,863 to 4,003 s each on 4 vCPUs (AMD EPYC).", "r²SCAN relaxation of the glass in our DFT code, 6 runs (117 atoms): 340 to 501 s each on 16 vCPUs (AMD EPYC, Intel Xeon).", "levels of the glass in our DFT code, once with HSE06 and twice with dielectric-dependent PBE0, 6 runs (117 atoms): 192 to 860 s each on 16 vCPUs (AMD EPYC, Intel Xeon).", "melt and quench of the insulator on the channel with PET-MAD, 10 runs (284 atoms): 579 to 1,883 s each on 16 vCPUs (AMD EPYC, Intel Xeon).", "r²SCAN relaxation of the stack in our DFT code, 10 runs (380 atoms): 166 to 688 s each on 16 vCPUs (Intel Xeon)."]}